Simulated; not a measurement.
{"formula": "Cu2NiSn", "space_group": "Fm-3m", "property": "relaxed structure and ground state", "method": {"name": "optB86b-vdW", "program": "VASP 6.6.1", "in_general": "The crystal is relaxed with density functional theory in VASP, a plane-wave PAW code, using optB86b-vdW, a nonlocal van der Waals functional, with spin. DFT starts from a learned potential's guess (PET-MAD or PET-OMat) where that lies near the starting structure, and from the starting structure too where the guess goes far. A few collinear magnetic orders are tried wherever a moment survives, and the relaxation keeps the starting symmetry unless such an order lowers it. All this is at 0 K, for perfectly ordered crystals, without zero-point energy, spin–orbit coupling or a Hubbard U. VASP gives the energies, forces and stresses, and our own optimiser moves the atoms and the cell, with the stress corrected for the finite cutoff."}, "structure": {"cell": {"a": 6.028}, "sites": [["Cu", "8c", 0.25, 0.25, 0.25], ["Ni", "4a", 0, 0, 0], ["Sn", "4b", 0.5, 0.5, 0.5]], "relaxed_in": "optB86b-vdW", "starting_structure": "a calculated one from the Materials Project", "before_relaxation": {"space_group": "Fm-3m", "cell": {"a": 6.051}, "sites": [["Cu", "8c", 0.25, 0.25, 0.25], ["Ni", "4a", 0, 0, 0], ["Sn", "4b", 0.5, 0.5, 0.5]]}}, "values": {"volume_Å3_per_atom": 13.69, "density_g_per_cm3": 9.23, "formation_energy_eV_per_atom": 0.035, "band_gap_eV": 0.0, "magnetic_order": "none"}, "notes_on_the_results": {"notes": ["Relaxed Cu₂NiSn: space group Fm-3m, 4 atoms in the primitive cell, 13.69 Å³ per atom, 9.23 g/cm³", "Neighbours: Cu has 4 Sn at 2.61 Å, 4 Ni at 2.61 Å and 6 Cu at 3.01 Å. Ni has 8 Cu at 2.61 Å and 6 Sn at 3.01 Å. Sn has 8 Cu at 2.61 Å and 6 Ni at 3.01 Å.", "Formation energy: 0.035 eV per atom, from fcc Cu (space group Fm-3m), ferromagnetic fcc Ni (space group Fm-3m) and white Sn (space group I4_1/amd; optB86b-vdW puts this form 23 meV per atom lower than grey Sn).", "Magnetism: no moments. No lower state came from starting with parallel or opposed spins.", "Band gap (optB86b-vdW): none, so it is a metal. The density of states at the Fermi level, averaged over about 0.1 eV, is 0.42 per eV per atom."]}, "run_times": {"this_calculation": ["The learned potential PET-OMat, first guess at the structure, which DFT may not use (4 atoms): 7 s on 4 vCPUs (Intel Xeon).", "VASP, optB86b-vdW single point, 8 runs (light settings): from 15 s (4 atoms, 432 k-points) to 81 s (8 atoms, 256 k-points, spin-polarised) on 16 vCPUs, summing to 5.1 min.", "The learned potential PET-OMat, finite-difference Hessian to precondition DFT's relaxation, 2 runs (4 atoms): 8 to 10 s each on 4 vCPUs (Intel Xeon).", "VASP, optB86b-vdW relaxation, 2 runs (4 atoms, 3 steps): 52 s (7×7×7 k-mesh) and 2.4 min (2,000 k-points) on 16 vCPUs (Intel Xeon).", "VASP, optB86b-vdW single point with band energies (4 atoms, 9×9×9 k-mesh, bands at 83 k-points): 37 s on 16 vCPUs (AMD EPYC).", "Together these used 2.4 vCPU-hours."]}}